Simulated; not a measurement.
{"formula": "Au5In6", "space_group": "C2/m", "property": "relaxed structure and formation energy", "method": {"name": "r²SCAN", "program": "dft", "known_error": "On alloys and other crystals with few anions or none in our tests, it missed measured formation enthalpies by 0.05 eV per atom and volumes by 1.5% on average. Its competing phases and elements may have used any of our builds. Put on one zero, their energies agreed within 0.13 meV per atom in nine of ten, but about one magnetic run in fifty ended in another state."}, "notes": ["The values with spin–orbit coupling rest on a further run, with no atom moved. All the others leave it out.", "The hull is built from a list of measured and predicted phases of these elements, in the same method. Most of those were relaxed by a learned potential and then loosely by DFT, which in a few left the potential's cell as it was.", "In our tests the cohesive energies of 22 transition metals missed by 0.4 eV per atom on average, and a compound carries its elements' errors in proportion.", "The states at the Fermi level are averaged over about 0.1 eV.", "A label such as Au1 counts that element's sites, in the structure's order.", "The formation energy is relative to fcc Au and tetragonal In.", "Our list of phases has no other structure of this formula, so none was compared."], "structure": {"cell": {"a": 6.617, "b": 11.717, "c": 7.259, "beta": 106.44}, "sites": [["Au", "2a", 0, 0, 0], ["Au", "4g", 0, 0.3731, 0], ["Au", "4h", 0, 0.184, 0.5], ["In", "4i", 0.2118, 0, 0.7092], ["In", "8j", 0.2175, 0.1847, 0.2164]], "relaxed_in": "r²SCAN", "before_relaxation": {"source": "a calculated one from the Alexandria database", "space_group": "C2/m", "cell": {"a": 7.13, "b": 12.02, "c": 6.834, "beta": 106.9}, "sites": [["Au", "2a", 0, 0, 0], ["Au", "4g", 0, 0.3723, 0], ["Au", "4h", 0, 0.1834, 0.5], ["In", "4i", 0.2188, 0, 0.7045], ["In", "8j", 0.2207, 0.1827, 0.2128]]}}, "values": {"formation_energy_eV_per_atom": -0.192, "energy_above_hull_meV_per_atom": 97, "cohesive_energy_eV_per_atom": 3.06, "band_gap_eV": 0.0, "states_at_fermi_level_per_eV_per_atom": 0.39, "unenhanced_sommerfeld_coefficient_mJ_per_K2_per_mol_of_atoms": 0.93, "density_g_per_cm3": 10.3, "volume_Å3_per_atom": 24.53, "magnetic_order": "none", "formation_energy_with_spin_orbit_eV_per_atom": -0.194, "band_gap_with_spin_orbit_eV": 0.0, "states_at_fermi_level_with_spin_orbit_per_eV_per_atom": 0.4, "dimensions_of_bonding": 3, "is_polar": false, "nearest_neighbours_Å": {"Au–In": 2.78}, "neighbours": {"Au1": "6 In (4 at 2.82 and 2 at 2.84 Å) [octahedron, angles 80 to 100°]", "Au2": "6 In (2 at 2.83, 2 at 2.84 and 2 at 2.85 Å) and 1 Au at 2.97 Å", "Au3": "6 In (2 at 2.78, 2 at 2.81 and 2 at 2.83 Å) [octahedron, angles 78 to 114°]", "In1": "5 Au (2 at 2.78, 2 at 2.83 and 1 at 2.84 Å)", "In2": "5 Au at 2.81 to 2.85 Å [square pyramid]"}, "shortest_distances_of_other_pairs_Å": {"In–In": 3.5}, "lowest_mixture_of_other_formulas": [{"formula": "AuIn", "space_group": "Cmcm", "share_of_atoms": 0.727, "formation_energy_eV_per_atom": -0.28, "structure_is_from": "our own calculations"}, {"formula": "AuIn2", "space_group": "Fm-3m", "share_of_atoms": 0.273, "formation_energy_eV_per_atom": -0.312, "structure_is_from": "the Materials Project"}], "energy_above_that_mixture_meV_per_atom": 97}, "notes_on_the_results": {"notes": ["DFT reaches this structure both by itself and after a learned potential has taken the relaxation's first steps. No distortion of lower symmetry was looked for, except any that an order of spins or orbitals brings, so the crystal may be unstable against one.", "No lower state came from starting with parallel spins."]}, "run_times": {"relaxation_and_ground_state": ["The learned potential PET-MAD, first guess at the structure, which DFT may not use (11 atoms): 13 s on 4 vCPUs (Intel Xeon).", "r²SCAN single point, 6 runs (11 atoms): from 16 s (40 k-points, spin-polarised) to 63 s (360 k-points) on 4 vCPUs, summing to 3.1 min.", "r²SCAN relaxation, 3 runs (11 atoms): from 20 s (180 k-points, 4 steps) to 2.8 min (180 k-points, 10 steps) on 4 vCPUs, summing to 3.6 min.", "r²SCAN relaxation, 3 runs (11 atoms): from 12 s (180 k-points, 2 steps) to 48 s (160 k-points, 11 steps) on 16 vCPUs, summing to 81 s.", "r²SCAN single point with band energies (11 atoms, 180 k-points, bands at 272 k-points): 42 s on 4 vCPUs (AMD EPYC 9R45).", "r²SCAN single point with density of states (11 atoms, 80 k-points, 640-point k-mesh for the density of states): 29 s on 4 vCPUs (Intel Xeon 6975P-C).", "r²SCAN+SOC single point with density of states (11 atoms, 80 k-points, 640-point k-mesh for the density of states): 38 s on 16 vCPUs (AMD EPYC).", "Together these used 64 vCPU-minutes."]}}